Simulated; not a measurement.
{"formula": "BiIn2GaS6", "space_group": "C2/c", "property": "electric field gradients and quadrupole couplings", "method": {"name": "r²SCAN+rVV10", "program": "dft", "known_error": "In our tests on 74 crystals, 83 quadrupole couplings of various elements lay typically 10% from the measured ones, and within 25% four times in five, though small ones can be far off."}, "notes": ["The gradients are for atoms at rest. Vzz is the tensor's principal value of largest size. A coupling is the size of eQVzz/h, for the isotope's tabulated quadrupole moment Q (Stone, IAEA, INDC(NDS)-0833, 2021, and for Bi arXiv:2503.19488). A site's number counts its element's sites in the structure's order. The gradients are calculated with harder PAW data than usual, which can change the gradients at elements other than Bi by about a tenth.", "Spin–orbit coupling is left out, which can move the gradients at and beside Bi and In. In our tests it moved some heavy elements' by next to nothing, and Bi's in Bi₂Se₃ by over half.", "The remaining notes are on the crystal's structure and ground state.", "Without spin–orbit coupling, the gap in r²SCAN+rVV10 of a compound of Pb, Bi or Po can be far wider than the real one, as it is in PbTe and Bi₂Te₃.", "With spin–orbit coupling a gap in r²SCAN+rVV10 is usually too narrow, so it needn't be nearer the real one than the gap without."], "caution": "Some of these results are doubtful; see the notes after them.", "values": {"sites": {"Bi": {"Vzz_1e21_V_per_m2": 11.1, "asymmetry": 0.69, "Vzz_axis": "at 75° to its shortest bond (to S)", "isotope": "209Bi", "quadrupole_coupling_size_MHz": 113, "highest_NQR_line_MHz": 18.1}, "In": {"Vzz_1e21_V_per_m2": -11.0, "asymmetry": 0.56, "isotope": "115In", "quadrupole_coupling_size_MHz": 205, "highest_NQR_line_MHz": 33.3}, "Ga": {"Vzz_1e21_V_per_m2": -6.65, "asymmetry": 0.35, "isotope": "69Ga", "quadrupole_coupling_size_MHz": 27.5, "highest_NQR_line_MHz": 14.0}, "S1": {"Vzz_1e21_V_per_m2": -6.19, "asymmetry": 0.96, "isotope": "33S", "quadrupole_coupling_size_MHz": 10.4, "highest_NQR_line_MHz": 5.94}, "S2": {"Vzz_1e21_V_per_m2": -9.62, "asymmetry": 0.59, "isotope": "33S", "quadrupole_coupling_size_MHz": 16.1, "highest_NQR_line_MHz": 8.53}, "S3": {"Vzz_1e21_V_per_m2": -2.22, "asymmetry": 0.94, "isotope": "33S", "quadrupole_coupling_size_MHz": 3.73, "highest_NQR_line_MHz": 2.13}}}, "structure": {"cell": {"a": 12, "b": 13.015, "c": 6.919, "beta": 112.36}, "sites": [["Bi", "4e", 0, 0.0993, 0.25], ["In", "8f", 0.1201, 0.4141, 0.1547], ["Ga", "4e", 0, 0.8226, 0.25], ["S", "8f", 0.1197, 0.4108, 0.5166], ["S", "8f", 0.1295, 0.2307, 0.0681], ["S", "8f", 0.1307, 0.0661, 0.6771]], "relaxed_in": "r²SCAN+rVV10", "starting_structure": "a calculated one from the Alexandria database"}, "ground_state": {"method": "r²SCAN+rVV10", "program": "dft", "energy_above_hull_meV_per_atom": 92, "magnetic_order": "none"}, "notes_on_the_results": {"notes": ["By Löwdin's projections, Bi's p orbital along the axis of Vzz holds 0.67 electrons, and the two across it 0.70 each on average. These counts move charge from anions to cations, so they compare only between sites with like neighbours, and to about 0.03 electron. In our tests an imbalance of under 0.2 electron followed the gradient poorly.", "Where the asymmetry is near 1, Vzz's sign and axis say little.", "The remaining notes are on the crystal's structure and ground state.", "The crystal lies 92 meV per atom above another structure of this formula, one from the Materials Project in space group P2_1/m."]}, "run_times": {"this_property": ["r²SCAN+rVV10 single point with electric field gradients (20 atoms, 72 k-points, 800 eV cutoff): 53 s on 16 vCPUs (AMD EPYC).", "r²SCAN+rVV10 single point (20 atoms, 72 k-points): 21 s on 16 vCPUs (AMD EPYC).", "Together these used 20 vCPU-minutes."]}}